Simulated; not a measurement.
{"formula": "Ti2TaIr3", "space_group": "Pmma", "property": "electric field gradients and quadrupole couplings", "method": {"name": "r²SCAN", "program": "dft", "known_error": "These runs use's own PAW data, which differ from the ground state's."}, "notes": ["The gradients are for atoms at rest. Vzz is the tensor's principal value of largest size. A coupling is the size of eQVzz/h, for the isotope's tabulated quadrupole moment Q (Stone, IAEA, INDC(NDS)-0833, 2021). A site's number counts its element's sites in the structure's order.", "Spin–orbit coupling is left out, which can move the gradients at and beside Ta and Ir. In our tests it moved some heavy elements' by next to nothing, and Bi's in Bi₂Se₃ by over half."], "caution": "Some of these results are doubtful; see the notes after them.", "values": {"sites": {"Ti": {"Vzz_1e21_V_per_m2": -1.45, "asymmetry": 0.32, "isotope": "49Ti", "quadrupole_coupling_size_MHz": 8.66, "highest_NQR_line_MHz": 1.84}, "Ta": {"Vzz_1e21_V_per_m2": 5.8, "asymmetry": 0.18, "isotope": "181Ta", "quadrupole_coupling_size_MHz": 444, "highest_NQR_line_MHz": 94.9}, "Ir1": {"Vzz_1e21_V_per_m2": -5.93, "asymmetry": 0.4, "Vzz_axis": "along c", "isotope": "191Ir", "quadrupole_coupling_size_MHz": 117, "highest_NQR_line_MHz": 60.0}, "Ir2": {"Vzz_1e21_V_per_m2": 11.2, "asymmetry": 0.45, "Vzz_axis": "at 57° to its shortest bond (to Ti)", "isotope": "191Ir", "quadrupole_coupling_size_MHz": 221, "highest_NQR_line_MHz": 114}}}, "structure": {"cell": {"a": 13.539, "b": 2.882, "c": 4.697}, "sites": [["Ti", "4i", 0.087, 0, 0.2382], ["Ta", "2e", 0.25, 0, 0.6428], ["Ir", "2f", 0.25, 0.5, 0.1311], ["Ir", "4j", 0.0759, 0.5, 0.7511]], "relaxed_in": "r²SCAN", "starting_structure": "a calculated one, made by putting other elements into a structure from the Materials Project or the Crystallography Open Database and relaxing it with the learned potential PET-OMat"}, "ground_state": {"method": "r²SCAN", "program": "dft", "energy_above_hull_meV_per_atom": 56, "magnetic_order": "none"}, "notes_on_the_results": {"notes": ["By Löwdin's projections in the DFT code, Ir1's d orbitals hold 7.95 electrons, and dxy + dx²−y² − (dxz + dyz)/2 − dz² is −0.05, with z along the axis of Vzz; Ir2's d orbitals hold 7.98 electrons, and dxy + dx²−y² − (dxz + dyz)/2 − dz² is +0.02, with z along the axis of Vzz. These counts move charge from anions to cations, so they compare only between sites with like neighbours, and to about 0.03 electron. A positive imbalance makes Vzz more positive, but uneven p orbitals, which aren't counted, often outweigh it.", "The gradient at Ir1 and Ir2 is less sure than the known error says.", "At Ti and Ta, a coarser mesh of k-points may change the gradient by up to a quarter, or by 0.04 × 10²¹ V/m² where it is small."]}, "run_times": {"this_property": ["r²SCAN single point with electric field gradients (12 atoms, 1,020 k-points): 1.8 min on 4 vCPUs (Intel Xeon).", "r²SCAN single point with electric field gradients on a coarser k-mesh as a check (12 atoms, 486 k-points): 49 s on 4 vCPUs (Intel Xeon).", "r²SCAN single point (12 atoms, 486 k-points): 51 s on 4 vCPUs (AMD EPYC).", "Together these used 14 vCPU-minutes."]}}